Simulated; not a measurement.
{"formula": "Th2OsInPb", "space_group": "P2_1/m", "property": "orbital make-up of the electronic states", "method": {"name": "r²SCAN, with Löwdin's projections of the states", "program": "our DFT code", "known_error": "In our tests on 61 crystals, our DFT code and VASP agreed within 0.05 eV on a centre and 1 point on a share nine times in ten, but another choice of orbitals often changes a share by 10 to 60% of itself, and typically moves a centre by 0.1 eV, or by 0.3 for an early metal's d and 0.7 for a metal's p."}, "notes": ["Our DFT code projects the states on free atoms' orbitals, made orthogonal by Löwdin's method, and our own script averages over energy, so counts and shares are approximate.", "A shell's centre is the mean energy of the middle 80% of its filled states, over all its element's atoms, and its marks are the means around their 10% and 90% points. Its count includes its share of the bonds, so a formally empty shell has one too.", "Energies are from the Fermi level, and states are counted down to −12 eV, or −17 for Th 6d, In 5s, In 5p, Pb 6s and Pb 6p. A shell may have gaps between its marks, so its centre is a mean and needn't be a level. Weight in a distant band can pull a mark far out, and the centre too.", "Densities of states are of both spins, and are converged to about 5%, except beside narrow peaks and in dips. Those at the Fermi level are averaged over about 0.1 eV, so beside a steep edge they take in its tail.", "The rest of the states lies in shells that aren't named, such as most elements' outer s, or in no orbital, as between the atoms. Most metals' empty p shells aren't projected on, so their neighbours' counts and shares take in part of that weight.", "The d shell of Th is wide enough to take in part of the neighbours' states, so its weight in the filled states and at the Fermi level can be too high.", "The f shell of Th is empty in the free atom, so its count is mixed in from other states, and its weight in the filled states and at the Fermi level depends much on the projection."], "structure": {"cell": {"a": 8.028, "b": 4.244, "c": 8.984, "beta": 115.22}, "sites": [["Th", "2e", 0.0463, 0.25, 0.1917], ["Th", "2e", 0.5649, 0.25, 0.8578], ["Os", "2e", 0.2194, 0.25, 0.9488], ["In", "2e", 0.1224, 0.25, 0.6079], ["Pb", "2e", 0.6466, 0.25, 0.4876]], "relaxed_in": "r²SCAN", "starting_structure": "a calculated one from the Alexandria database"}, "values": {"filled_shells": {"Th 6d": {"electrons_per_atom": 2.7, "centre_eV": -2.24, "lower_mark_eV": -4.5, "upper_mark_eV": -0.5}, "Th 5f": {"electrons_per_atom": 0.5, "centre_eV": -1.79, "lower_mark_eV": -3.2, "upper_mark_eV": -0.3}, "Os 5d": {"electrons_per_atom": 7.0, "centre_eV": -2.39, "lower_mark_eV": -3.2, "upper_mark_eV": -1.5}, "In 5s": {"electrons_per_atom": 1.1, "centre_eV": -5.58, "lower_mark_eV": -8.6, "upper_mark_eV": -1.6}, "In 5p": {"electrons_per_atom": 1.9, "centre_eV": -2.97, "lower_mark_eV": -7.8, "upper_mark_eV": -0.6}, "Pb 6s": {"electrons_per_atom": 1.6, "centre_eV": -8.43, "lower_mark_eV": -10.1, "upper_mark_eV": -3.9}, "Pb 6p": {"electrons_per_atom": 2.5, "centre_eV": -2.24, "lower_mark_eV": -6.1, "upper_mark_eV": -0.6}}, "states_at_the_fermi_level_per_eV_per_atom": 0.61, "mean_states_per_eV_per_atom_in_ranges_from_the_fermi_level": {"−1.5 to 0 eV": 0.67, "−0.3 to 0 eV": 0.57, "0 to 0.3 eV": 0.61, "0 to 1.5 eV": 0.74}, "shares_at_the_fermi_level_percent": {"Th 6d": 43, "Pb 6p": 13, "Th 5f": 12, "In 5p": 10, "Os 5d": 6, "In 5s": 2, "Pb 6s": 1, "the rest": 12}, "states_at_the_fermi_level_per_eV_per_atom_of_its_element": {"Th 6d": 0.65, "Th 5f": 0.18, "Os 5d": 0.18, "In 5s": 0.068, "In 5p": 0.31, "Pb 6s": 0.036, "Pb 6p": 0.4}}, "ground_state": {"method": "r²SCAN", "program": "our DFT code", "energy_above_hull_meV_per_atom": 7, "magnetic_order": "none"}, "notes_on_the_results": {"notes": ["Within 1.5 eV of the Fermi level the density of states, per eV and atom and averaged over about 0.1 eV, is highest (1.01) at the upper end of that range. Within 1.5 eV of the Fermi level it is lowest (0.52) at −0.40 eV.", "These states are calculated without spin–orbit coupling, which would split In 5p, Os 5d, Pb 6p, Th 5f and Th 6d."]}, "run_times": {"this_property": ["Our DFT code, r²SCAN single point with density of states (10 atoms, 225 k-points, 1,152-point k-mesh for the density of states): 1.7 min on 16 vCPUs (Intel Xeon)."]}}